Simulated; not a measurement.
{"formula": "LaAgBr4", "space_group": "C2/m", "property": "spin–orbit splittings at the band edges", "method": {"name": "r²SCAN with spin–orbit coupling", "program": "dft", "known_error": "In our tests on 11 semiconductors with no atom heavier than tellurium, r²SCAN's split-off energies were typically 5% under the measured ones (in Carrier and Wei, arXiv:cond-mat/0403409), while its gaps are usually too narrow, and its spin splittings have had only one test against measurement (Sakano et al., arXiv:1205.3005)."}, "notes": ["The bands, and so the gap, were made self-consistent with spin–orbit coupling, with no atom moved.", "The crystal has an inversion, which with time reversal keeps every level twofold, so no band's spins are split.", "Coordinates of k are in the reciprocal axes of the conventional cell.", "The remaining notes are on the crystal's structure and ground state.", "r²SCAN+rVV10 puts Cu's and Ag's filled d levels too high, so such a compound's gap is typically 1 to 2 eV too narrow, and can close."], "structure": {"cell": {"a": 14.245, "b": 4.363, "c": 6.901, "beta": 115.98}, "sites": [["Ag", "2a", 0, 0, 0], ["La", "2d", 0, 0.5, 0.5], ["Br", "4i", 0.1343, 0, 0.4698], ["Br", "4i", 0.3762, 0, 0.0364]], "relaxed_in": "r²SCAN+rVV10", "starting_structure": "a calculated one from the Alexandria database"}, "values": {"r²SCAN_gap_without_the_coupling_eV": 2.73, "r²SCAN_gap_with_the_coupling_eV": 2.72, "valence_top_at": "zone-boundary point k = (1, 0, −0.5)", "conduction_bottom_at": "zone-boundary point k = (1, 0, −0.5)", "valence_spin_splitting_meV": 0, "valence_spin_splitting_coefficient_α_eV_Å": 0, "conduction_spin_splitting_meV": 0, "conduction_spin_splitting_coefficient_α_eV_Å": 0}, "ground_state": {"method": "r²SCAN+rVV10", "program": "dft", "energy_above_hull_meV_per_atom": 100, "magnetic_order": "none"}, "notes_on_the_results": {"notes": ["Without the coupling, neither edge is a threefold level that lies clear of the other bands, so no split-off energy is given."]}, "run_times": {"this_property": ["r²SCAN single point, 2 runs (6 atoms): 4 s (48 k-points) and 13 s (192 k-points) on 4 vCPUs (Intel Xeon).", "r²SCAN single point with band energies, 2 runs (6 atoms, 48 k-points): 8 s (bands at 30 k-points) and 16 s (bands at 105 k-points) on 4 vCPUs (Intel Xeon).", "r²SCAN+SOC single point with band energies (6 atoms, 48 k-points, with a search for the band edges over many further k-points): 7 s on 16 vCPUs (Intel Xeon).", "Together these used 4.6 vCPU-minutes."]}}